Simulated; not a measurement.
{"formula": "SbSeI", "space_group": "Pnma", "property": "the optical frequencies, with the atoms that move in each", "method": {"name": "lattice dynamics at Γ, starting from the crystal as relaxed in r²SCAN+D3", "program": "our DFT code", "run_in": "r²SCAN+D3", "as_run": ["Our DFT code calculated the vibrations at Γ by perturbation theory in r²SCAN+D3, for the relaxed crystal."], "in_general": "The harmonic frequencies at the zone centre of the primitive cell are calculated in the ground state's own method and magnetic order, for a metal or an insulator. They leave out the longitudinal shift, anharmonicity and the rest of the zone, so they can't show that a crystal is stable. Against 15 or more crystals' measurements, r²SCAN's and HSE06's highest frequency was typically 2 or 3% off, more if soft. Our DFT code gives the force constants, or VASP the forces on displaced atoms, from which our own scripts take them. The scripts impose the crystal's symmetry and the acoustic sum rule, and find the modes."}, "notes": ["Our DFT code calculated the vibrations at Γ by perturbation theory in r²SCAN+D3, for the relaxed crystal."], "values": {"lowest_optical_vibration_at_Γ_in_cm⁻¹": 23, "highest_vibration_at_Γ_without_the_longitudinal_shift_in_cm⁻¹": 220}, "structure": {"cell": {"a": 8.86, "b": 4.141, "c": 10.515}, "sites": [["Sb", "4c", 0.1138, 0.25, 0.1296], ["Se", "4c", 0.3359, 0.25, 0.4547], ["I", "4c", 0.0156, 0.25, 0.6745]], "relaxed_in": "r²SCAN+D3", "starting_structure": "a measured one from the Crystallography Open Database"}, "notes_on_the_results": {"notes": ["Optical vibrations at Γ in cm⁻¹, each with the element that has the largest share of its kinetic energy: 23 (68% Sb), 31 (46% I), 39 (55% Sb), 40 (64% I), 44 (66% I), 46 (97% Sb), 48 (57% Sb), 51 (93% Sb), 52 (76% I), 59 (94% I), 63 (69% I), 66 (65% I), 71 (97% I), 72 (57% I), 74 (94% I), 98 (45% Sb), 101 (54% I), 105 (50% Sb), 106 (58% I), 118 (37% Sb), 125 (79% Se), 125 (75% Se), 126 (44% Se), 136 (97% Se), 138 (96% Se), 170 (63% Se), 177 (62% Se), 181 (57% Se), 183 (51% Sb), 212 (71% Se), 216 (71% Se), 218 (58% Se), 220 (60% Se). In a polar crystal these are the transverse frequencies.", "Each element's frequency in cm⁻¹, if one of its atoms moved in every primitive cell, all in step, with the other atoms held, as a root mean square over sites and directions: Sb 115, Se 152 and I 73. The root mean square of all the frequencies at Γ, with the three acoustic ones as zero, is 118 cm⁻¹."]}, "run_times": {"this_calculation": ["Our DFT code, r²SCAN+D3 DFPT Γ-point phonons with their ground state (12 atoms, 40 k-points): 2.1 min on 16 vCPUs (AMD EPYC)."]}}